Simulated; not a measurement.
{"material": "I4₁/amd Sn(101) on Fm-3m ScS(100)", "family": "joints between two conductors", "design": {"substrate": "ScS", "film": "Sn", "fit": 1}, "method": "One abrupt interface between two stoichiometric slabs in vacuum, at 0 K, with the film strained to the substrate. Indices are on the axes of each space group's standard setting. Each crystal was relaxed beforehand in r²SCAN+rVV10 in VASP. The learned potential PET-MAD ranked its faces and endings, and with D3 chose the arrangement, and but for magnetic metals and some other magnets set the film's thinning and inner displacements and each slab's far face, which DFT holds as they are. r²SCAN+rVV10 in our DFT code (PAW, 480 eV, dipole correction) relaxed up to 6 Å on each side of the interface, and the same atoms of each slab alone, for up to three pairs of endings. The values are those of the pair with the highest work of separation less the cost of its two cuts, which is the potential's less what the bare slabs gain in DFT.", "check_against_measurements": {"summary": "The works were compared with published values for 30 pairs. The 6 pairs of solid elements, whose values rest on estimated surface energies, were 0.27 J/m² off (root mean square), but the 24 of a metal on a carbide, nitride or boride, mostly measured as liquid drops and then raised by 28% (the median by which the solid metals' calculated surface energies exceed their liquids' measured surface tensions), were 1.3 J/m² too high on average, and their differences hardly beat predicting none (1.15 against 1.26 J/m²). The work functions of 41 faces, nearly all of elements, were 0.31 eV off, and 0.11 eV too low on average. Works between other compounds, and the distance, are unchecked. About a fifth of the library was added after this comparison: most of its magnets, ordered alloys and semimetals, every crystal of over 24 atoms, and those with Pr, Nd or a noble gas.", "properties": {"work of separation": {"bar": "missed, with an error in a change of 1.18 J/m², against a bar of 0.45 and 1.44 for predicting no change", "least_change_taken_as_resolved": "1.45 J/m²"}, "contact potential": {"bar": "missed, with an error in a change of 0.41 eV, against a bar of 0.30 and 0.82 for predicting no change", "least_change_taken_as_resolved": "0.45 eV"}}}, "warnings": ["Nothing tests how far the two crystals would react in time, or whether this interface could be grown. Other faces, endings or oxygen contents can give very different values."], "substrate": {"formula": "ScS", "space_group": "Fm-3m", "lattice_lengths_A": [5.205, 5.205, 5.205], "face": "(100)", "cells_in_the_ending": 1, "outer_planes_before_relaxing": "ScS, ScS at 2.6 Å", "on_the_relaxed_bare_face": "each element's outermost atom lies at a depth of 0.0 Å for S and 0.3 Å for Sc", "bare_work_function_eV": 2.75}, "film": {"formula": "Sn", "space_group": "I4_1/amd", "lattice_lengths_A": [5.836, 5.836, 3.185], "face": "(101)", "cells_in_the_ending": 1, "outer_planes_before_relaxing": "Sn, Sn at 0.7 Å, Sn at 2.8 Å", "note": "The lattice lengths are the unstrained crystal's, and the bare levels the strained film's.", "bare_work_function_eV": 4.1}, "fit": "7 cells of Sn(101) on 10 of ScS(100), with [31-3] along [010], in 135.5 Å² and 170 atoms; the film is strained by +1.8% and −2.1% in the plane and +0.5% along its normal", "values": {"work_of_separation_J_per_m2": 0.94, "shortest_distance_across_A": 2.96, "contact_potential_eV": 1.35}, "standard_errors": {}, "definitions": {"work_of_separation_J_per_m2": "The energy to part the interface into two relaxed slabs, with the film still strained.", "shortest_distance_across_A": "The shortest distance between an atom of the substrate and one of the film.", "contact_potential_eV": "The film's work function less the substrate's, on the bare faces that join."}, "search": ["the learned potential PET-MAD, with D3's dispersion, relaxed 32 placings, and has a work of separation of 0.95 J/m² for this one", "ScS ends, before relaxing and in one cell of its face, in ScS, ScS at 2.6 Å", "Sn ends, before relaxing and in one cell of its face, in Sn, Sn at 0.7 Å, Sn at 2.8 Å"], "other_endings": [], "bonding": "shortest distance across 2.96 Å (Sn–Sc, the film's atom first); contacts within 1.17 times their covalent radii and 0.7 Å of both atoms' shortest: Sn–Sc 17.0 per nm² at 2.96–3.47 Å", "structure": {"cell_A": [[-7.361, 7.361, 0.0], [-11.041, -7.361, 0.0], [0.0, 0.0, 38.4]], "symbols": "Sc S Sc S Sc S Sc S Sc S Sc S Sc S Sc S Sc S Sc S Sc S Sc S Sc S Sc S Sc S Sc S Sc S Sc S Sc S Sc S Sc S Sc S Sc S Sc S Sc S Sc S Sc S Sc S Sc S Sc S Sc S Sc S Sc S Sc S Sc S Sc S Sc S Sc S Sc S Sc S Sc S Sc S Sc S Sc S Sc S Sc S Sc S Sc S Sc S Sc S Sn Sn Sn Sn Sn Sn Sn Sn Sn Sn Sn Sn Sn Sn Sn Sn Sn Sn Sn Sn Sn Sn Sn Sn Sn Sn Sn Sn Sn Sn Sn Sn Sn Sn Sn Sn Sn Sn Sn Sn Sn Sn Sn Sn Sn Sn Sn Sn Sn Sn Sn Sn Sn Sn Sn Sn Sn Sn Sn Sn Sn Sn Sn Sn Sn Sn Sn Sn Sn Sn", "substrate_atoms": 100, "positions_from_the_learned_potential_A": [[-14.72, -0.01, 7.09], [-12.88, 1.84, 6.79], [-12.88, 1.84, 9.47], [-14.72, -0.0, 9.55], [-14.72, -0.0, 12.1], [-12.88, 1.84, 12.1], [-12.88, 1.84, 14.65], [-14.73, 0.0, 14.76], [-14.75, 0.02, 17.55], [-12.88, 1.86, 17.21], [-11.04, -3.69, 7.09], [-9.2, -1.85, 6.79], [-9.2, -1.84, 9.47], [-11.04, -3.69, 9.55], [-11.04, -3.68, 12.1], [-9.2, -1.84, 12.1], [-9.2, -1.84, 14.68], [-11.05, -3.67, 14.75], [-11.03, -3.67, 17.44], [-9.2, -1.85, 17.26], [-11.04, -0.01, 7.09], [-9.2, 1.84, 6.79], [-9.2, 1.84, 9.47], [-11.04, -0.0, 9.55], [-11.04, -0.0, 12.1], [-9.2, 1.84, 12.1], [-9.2, 1.84, 14.64], [-11.04, 0.0, 14.72], [-11.05, 0.0, 17.33], [-9.18, 1.8, 17.18], [-11.04, 3.68, 7.09], [-9.2, 5.52, 6.79], [-9.2, 5.52, 9.47], [-11.04, 3.68, 9.55], [-11.04, 3.68, 12.1], [-9.2, 5.52, 12.1], [-9.19, 5.53, 14.67], [-11.04, 3.68, 14.75], [-11.06, 3.69, 17.47], [-9.19, 5.49, 17.24], [-7.36, -3.69, 7.09], [-5.52, -1.85, 6.79], [-5.52, -1.84, 9.47], [-7.36, -3.69, 9.55], [-7.36, -3.68, 12.1], [-5.52, -1.84, 12.1], [-5.52, -1.84, 14.66], [-7.36, -3.68, 14.72], [-7.35, -3.69, 18.11], [-5.56, -1.84, 17.21], [-7.36, -0.01, 7.09], [-5.52, 1.84, 6.79], [-5.52, 1.84, 9.47], [-7.36, -0.0, 9.55], [-7.36, -0.0, 12.1], [-5.52, 1.84, 12.1], [-5.51, 1.85, 14.69], [-7.35, 0.01, 14.76], [-7.34, -0.01, 17.57], [-5.48, 1.88, 17.27], [-7.36, 3.68, 7.09], [-5.52, 5.52, 6.79], [-5.52, 5.52, 9.47], [-7.36, 3.68, 9.55], [-7.36, 3.68, 12.1], [-5.52, 5.52, 12.1], [-5.53, 5.51, 14.67], [-7.36, 3.67, 14.73], [-7.41, 3.59, 18.02], [-5.56, 5.48, 17.23], [-3.68, -0.01, 7.09], [-1.84, 1.84, 6.79], [-1.84, 1.84, 9.47], [-3.68, -0.0, 9.55], [-3.68, -0.0, 12.1], [-1.84, 1.84, 12.1], [-12.89, -5.51, 14.7], [-3.68, 0.0, 14.72], [-3.68, 0.02, 17.31], [-12.89, -5.49, 17.31], [-3.68, 3.68, 7.09], [-12.88, -1.85, 6.79], [-12.88, -1.84, 9.47], [-3.68, 3.68, 9.55], [-3.68, 3.68, 12.1], [-12.88, -1.84, 12.1], [-12.88, -1.84, 14.65], [-14.72, -3.67, 14.73], [-14.68, -3.55, 18.1], [-12.91, -1.8, 17.19], [-7.36, 7.36, 7.09], [-9.2, -5.53, 6.79], [-9.2, -5.52, 9.47], [-7.36, 7.36, 9.55], [0.0, 0.0, 12.1], [-9.2, -5.52, 12.1], [-9.2, -5.51, 14.66], [-11.04, -7.35, 14.74], [-7.36, 7.33, 17.38], [-9.17, -5.5, 17.22], [-5.07, -3.19, 31.61], [-9.24, 2.44, 31.21], [-11.05, 3.42, 28.98], [-7.89, 1.7, 28.51], [-9.76, 2.69, 26.25], [-4.97, -3.25, 25.57], [-8.32, 1.88, 23.26], [-11.01, 3.38, 22.83], [-7.18, 1.26, 20.44], [-9.78, 2.73, 20.12], [-9.27, -4.24, 31.61], [-13.44, 1.39, 31.21], [-7.9, -5.0, 28.98], [-12.1, 0.65, 28.51], [-13.97, 1.64, 26.25], [-9.18, -4.3, 25.57], [-12.5, 0.83, 23.28], [-7.81, -5.07, 22.89], [-11.26, 0.11, 20.39], [-13.94, 1.55, 20.26], [-10.85, -0.03, 31.61], [-7.66, -1.77, 31.21], [-9.47, -0.79, 28.98], [-6.31, -2.51, 28.51], [-8.18, -1.51, 26.25], [-10.76, -0.09, 25.57], [-6.86, -2.25, 23.34], [-9.56, -0.79, 22.74], [-5.16, -3.17, 20.35], [-7.79, -1.66, 20.37], [-2.44, 2.07, 31.61], [-17.65, 0.33, 31.21], [-12.1, -6.05, 28.98], [-16.3, -0.41, 28.51], [-10.81, -6.77, 26.25], [-2.35, 2.01, 25.57], [-16.79, -0.16, 23.39], [-12.07, -6.14, 22.82], [-15.15, -1.14, 20.37], [-17.74, 0.42, 20.32], [-15.06, -1.09, 31.61], [-11.86, -2.82, 31.21], [-13.68, -1.84, 28.98], [-10.52, -3.56, 28.51], [-12.39, -2.56, 26.25], [-14.96, -1.14, 25.57], [-10.97, -3.37, 23.14], [-13.69, -1.87, 22.85], [-9.55, -4.11, 20.4], [-12.21, -2.78, 20.18], [-6.65, 1.02, 31.61], [-3.45, -0.72, 31.21], [-5.27, 0.26, 28.98], [-9.47, 5.9, 28.51], [-3.98, -0.46, 26.25], [-6.55, 0.96, 25.57], [-2.65, -1.22, 23.41], [-5.26, 0.21, 22.7], [-8.39, 5.4, 20.49], [-3.68, -0.62, 20.24], [-8.22, 5.22, 31.61], [-5.03, 3.49, 31.21], [-6.84, 4.47, 28.98], [-3.68, 2.75, 28.51], [-5.55, 3.74, 26.25], [-8.13, 5.17, 25.57], [-4.2, 2.97, 23.39], [-6.86, 4.47, 22.91], [-2.98, 2.21, 20.7], [-5.57, 3.68, 20.38]], "relaxed_positions_A": [[-14.72, -0.01, 7.09], [-12.88, 1.84, 6.79], [-12.88, 1.84, 9.47], [-14.72, -0.0, 9.55], [-14.72, 0.0, 12.1], [-12.88, 1.84, 12.1], [-12.86, 1.82, 14.69], [-14.73, 0.0, 14.74], [-14.74, 0.02, 17.48], [-12.88, 1.87, 17.24], [-11.04, -3.69, 7.09], [-9.2, -1.85, 6.79], [-9.2, -1.84, 9.47], [-11.04, -3.69, 9.55], [-11.04, -3.68, 12.1], [-9.2, -1.84, 12.1], [-9.21, -1.82, 14.72], [-11.04, -3.68, 14.73], [-11.04, -3.66, 17.37], [-9.19, -1.86, 17.3], [-11.04, -0.01, 7.09], [-9.2, 1.84, 6.79], [-9.2, 1.84, 9.47], [-11.04, -0.0, 9.55], [-11.04, 0.0, 12.1], [-9.2, 1.84, 12.1], [-9.22, 1.82, 14.68], [-11.04, -0.0, 14.71], [-11.04, 0.0, 17.32], [-9.15, 1.81, 17.21], [-11.04, 3.68, 7.09], [-9.2, 5.52, 6.79], [-9.2, 5.52, 9.47], [-11.04, 3.68, 9.55], [-11.04, 3.68, 12.1], [-9.2, 5.52, 12.1], [-9.2, 5.55, 14.71], [-11.03, 3.68, 14.72], [-11.04, 3.66, 17.4], [-9.18, 5.49, 17.3], [-7.36, -3.69, 7.09], [-5.52, -1.85, 6.79], [-5.52, -1.84, 9.47], [-7.36, -3.69, 9.55], [-7.36, -3.68, 12.1], [-5.52, -1.84, 12.1], [-5.5, -1.83, 14.7], [-7.36, -3.68, 14.71], [-7.34, -3.7, 18.12], [-5.55, -1.87, 17.24], [-7.36, -0.01, 7.09], [-5.52, 1.84, 6.79], [-5.52, 1.84, 9.47], [-7.36, -0.0, 9.55], [-7.36, 0.0, 12.1], [-5.52, 1.84, 12.1], [-5.5, 1.84, 14.72], [-7.35, 0.0, 14.75], [-7.34, -0.02, 17.49], [-5.48, 1.9, 17.29], [-7.36, 3.68, 7.09], [-5.52, 5.52, 6.79], [-5.52, 5.52, 9.47], [-7.36, 3.68, 9.55], [-7.36, 3.68, 12.1], [-5.52, 5.52, 12.1], [-5.55, 5.53, 14.7], [-7.37, 3.67, 14.71], [-7.41, 3.61, 18.05], [-5.56, 5.47, 17.25], [-3.68, -0.01, 7.09], [-1.84, 1.84, 6.79], [-1.84, 1.84, 9.47], [-3.68, -0.0, 9.55], [-3.68, 0.0, 12.1], [-1.84, 1.84, 12.1], [-12.88, -5.54, 14.73], [-3.68, 0.0, 14.7], [-3.68, 0.01, 17.27], [-12.9, -5.48, 17.35], [-3.68, 3.68, 7.09], [-12.88, -1.85, 6.79], [-12.88, -1.84, 9.47], [-3.68, 3.68, 9.55], [-3.68, 3.68, 12.1], [-12.88, -1.84, 12.1], [-12.86, -1.83, 14.69], [-14.72, -3.67, 14.71], [-14.7, -3.54, 18.13], [-12.92, -1.81, 17.23], [-7.36, 7.36, 7.09], [-9.2, -5.53, 6.79], [-9.2, -5.52, 9.47], [-7.36, 7.36, 9.55], [0.0, 0.0, 12.1], [-9.2, -5.52, 12.1], [-9.23, -5.52, 14.7], [-11.04, -7.35, 14.72], [-7.35, 7.36, 17.32], [-9.16, -5.49, 17.25], [-5.04, -3.29, 31.7], [-9.2, 2.33, 31.3], [-11.02, 3.31, 29.07], [-7.86, 1.59, 28.6], [-9.73, 2.59, 26.34], [-4.94, -3.35, 25.66], [-8.32, 1.88, 23.37], [-11.03, 3.39, 22.85], [-7.19, 1.22, 20.46], [-9.77, 2.76, 20.17], [-9.24, -4.34, 31.7], [-13.41, 1.28, 31.3], [-7.86, -5.1, 29.07], [-12.06, 0.54, 28.6], [-13.93, 1.54, 26.34], [-9.15, -4.4, 25.66], [-12.51, 0.84, 23.44], [-7.84, -5.06, 22.91], [-11.24, 0.11, 20.41], [-13.92, 1.53, 20.32], [-10.82, -0.14, 31.7], [-7.63, -1.87, 31.3], [-9.44, -0.89, 29.07], [-6.28, -2.61, 28.6], [-8.15, -1.62, 26.34], [-10.73, -0.19, 25.66], [-6.84, -2.26, 23.42], [-9.59, -0.78, 22.79], [-5.15, -3.15, 20.38], [-7.8, -1.69, 20.43], [-2.41, 1.97, 31.7], [-17.62, 0.23, 31.3], [-12.07, -6.15, 29.07], [-16.27, -0.51, 28.6], [-10.78, -6.87, 26.34], [-2.31, 1.91, 25.66], [-16.77, -0.16, 23.55], [-12.02, -6.18, 22.83], [-15.18, -1.12, 20.36], [-17.79, 0.36, 20.27], [-15.03, -1.19, 31.7], [-11.83, -2.92, 31.3], [-13.65, -1.94, 29.07], [-10.49, -3.66, 28.6], [-12.36, -2.67, 26.34], [-14.93, -1.25, 25.66], [-10.98, -3.4, 23.28], [-13.71, -1.87, 22.84], [-9.54, -4.18, 20.46], [-12.16, -2.79, 20.24], [-6.61, 0.91, 31.7], [-3.42, -0.82, 31.3], [-5.24, 0.16, 29.07], [-9.43, 5.8, 28.6], [-3.94, -0.56, 26.34], [-6.52, 0.86, 25.66], [-2.64, -1.24, 23.56], [-5.22, 0.21, 22.71], [-8.55, 5.45, 20.74], [-3.77, -0.53, 20.18], [-8.19, 5.12, 31.7], [-5.0, 3.38, 31.3], [-6.81, 4.37, 29.07], [-3.65, 2.65, 28.6], [-5.52, 3.64, 26.34], [-8.1, 5.06, 25.66], [-4.17, 2.93, 23.5], [-6.81, 4.46, 22.98], [-2.98, 2.24, 20.77], [-5.59, 3.68, 20.43]], "largest_force_eV_per_A": 0.037}, "run_times": ["structure search with the learned potential PET-MAD and D3 (170 atoms): 229 s on 16 vCPUs (AMD EPYC).", "r²SCAN+rVV10 relaxation of a slab in our DFT code, 3 runs (70 to 170 atoms): 79 to 368 s each on 16 vCPUs (AMD EPYC).", "r²SCAN+rVV10 single point of a slab in our DFT code (170 atoms): 310 s on 60 vCPUs (AMD EPYC).", "r²SCAN+rVV10 single point of a slab in our DFT code, 2 runs (70 to 100 atoms): 61 to 143 s each on 16 vCPUs (AMD EPYC, Intel Xeon)."]}